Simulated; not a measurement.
{"formula": "Cs4Rb3TlI8", "space_group": "R-3m", "property": "Bader charges", "method": {"name": "r²SCAN+rVV10, with Bader's analysis of the density", "program": "our DFT code", "known_error": "In our tests on over 100 crystals, our DFT code's and VASP's mean charges of an element differed by 0.01 e in the median, and by about 0.3 e at most, in perchlorates, where our DFT code's match a calculation with all the electrons."}, "notes": ["A Bader charge is not an oxidation state: in a salt it's usually smaller, and in an alloy it also counts how the atoms share the space.", "Our own script averages the atoms' charges, and gives any maximum of the density on a bond between two like atoms of a non-metal or metalloid to those atoms.", "The values leave out spin–orbit coupling.", "The remaining notes are on the crystal's structure and ground state.", "Without spin–orbit coupling, the gap in r²SCAN+rVV10 of a halide of Tl or Pb is typically about 10% too narrow.", "With spin–orbit coupling a gap in r²SCAN+rVV10 is usually too narrow, so it needn't be nearer the real one than the gap without."], "values": {"mean_charges_e": {"Cs": 0.81, "Rb": 0.82, "Tl": 0.62, "I": -0.79}, "mean_basin_volumes_Å3": {"Cs": 42.0, "Rb": 30.8, "Tl": 36.3, "I": 62.5}}, "structure": {"cell": {"a": 10.494, "c": 25.892}, "sites": [["Cs", "3a", 0, 0, 0], ["Cs", "9e", 0.5, 0, 0], ["Rb", "9d", 0.5, 0, 0.5], ["Tl", "3b", 0, 0, 0.5], ["I", "6c", 0, 0, 0.2449], ["I", "18h", 0.1637, 0.8363, 0.5769]], "relaxed_in": "r²SCAN+rVV10", "starting_structure": "a calculated one from the Alexandria database"}, "ground_state": {"method": "r²SCAN+rVV10", "program": "our DFT code", "energy_above_hull_meV_per_atom": 29, "magnetic_order": "none"}, "notes_on_the_results": {"notes": ["The basins leave out 3% of the cell, where the density is under 0.001 electrons per bohr³."]}, "run_times": {"this_property": ["Our DFT code, r²SCAN+rVV10 single point with Bader charges (16 atoms, 4×4×4 k-mesh): 20 s on 16 vCPUs (Intel Xeon)."]}}